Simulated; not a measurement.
{"step": "SiHBr2* → SiBr2* + H*", "face": "NbSi₂(10-12)", "about": "Part of a network of reactions for the thermal atomic layer deposition of NbSi2 on itself. The slab was cut from the crystal at rev-vdW-DF2's lattice (a = 4.810, c = 6.607 Å), and is 7.6 Å thick, with its lowest 52% of atoms held and Si outermost. In rev-vdW-DF2 it had the lowest surface energy, by only 1 to 3%, of 24 endings of 6 low-index faces that aren't polar, each in its smallest cell, at chemical potentials midway between those of the film's equilibria with its two neighbouring solids. In rev-vdW-DF2's tests of this slab with Cl, CO and an adatom, a finer k-mesh than the energies' moved an energy of adsorption by up to 0.006 eV (0.5%), a wider cell (where the site was the same) by 0.01 eV (1.0%), and more held layers by 0.03 eV (2.5%), where the percentages are of those energies' mean size.", "method": "Plane-wave PAW DFT in our DFT code. rev-vdW-DF2 made the structures and vibrations, from starts that learned potentials proposed, and r²SCAN+rVV10, optB88-vdW and RPBE are single points on those structures. optB88-vdW is close kin to rev-vdW-DF2, so their agreement shows little, and RPBE has no dispersion, so it binds large fragments too weakly. A star marks what is adsorbed. Each fragment is alone in its cell on a clean face, where a film that grows is crowded and rough. Energies are electronic, with no zero-point energy unless they say so. The slab is Nb27Si60, with its lowest 45 atoms held, in a cell of 1.53 nm² by 25 Å, with a dipole correction. Its k-mesh is 2×2 shifted for structures and 3×3 shifted for energies, which are extrapolated from a Gaussian smearing of 0.2 eV. Each energy had a search for lower electronic states. rev-vdW-DF2's also tested for a magnet, and the other methods have spin only where it found one. Wavenumbers are with the slab held still, so by the reduced mass the stretch of a bond to one of its atoms is too low, by up to about half where that atom is much the lighter. Reactants and products are each at their lowest found, and apart, from runs that aren't among those timed here. Atoms count as bonded within 1.22 times the sum of their covalent radii plus 0.1 Å, and hollows of different stacking aren't told apart.", "search": "The learned potential PET-MAD began 18 scans and 40 guesses with the bonds half made, and refined the lowest, which it also tried at 24 other places. Another learned potential climbed from 32 copies of the lowest tops. DFT tried 3 of the lowest paths, and a lower one may exist. Moves between sites and conformers are taken to be faster than the step. One calculator jumped between all these structures, which is the likely cause of any warning on its trajectory's energy.", "known_errors": ["Against 15 barriers of small molecules on Ru, Rh, Ir and NiAl, derived from measurements (three are those of functionals that match molecular beams, one of them RPBE), the mean absolute error was 0.41 eV (46% of the mean size) in rev-vdW-DF2, 0.50 (55%) in r²SCAN+rVV10, 0.35 (39%) in optB88-vdW and 0.16 (18%) in RPBE. On average rev-vdW-DF2 put the 7 from the gas 0.56 eV (77%) too low, the 5 splittings on the surface 0.29 eV (31%) too low and the 3 recombinations 0.28 eV (22%) too high. In rev-vdW-DF2, 29 differences between them of over 0.2 eV (0.87 on average) were 58% off, and 86% had the right sign. So rev-vdW-DF2 missed our pass mark (0.2 eV and 25%, with differences under 50% off and 85% right in sign). RPBE met it. Trends between faces are barely tested. No measured case had a halogen, a precursor or a large ligand, or was on Mo or a silicide.", "A random 162 steps were searched again on PET-MAD alone, about three times as hard and from another seed. In rev-vdW-DF2 its top was over 0.1 eV lower (about 14% of a typical barrier) in 24, and that much higher in 11. Only 10 of the lower ones were converged saddles that lead to the products, and those were at most 0.5 eV lower.", "As a test of the program alone, VASP made r²SCAN+rVV10 single points on the same structures for 1099 steps of smaller fragments without spin. Its barriers differed from our DFT code's by a mean 0.004 eV (0.6% of their mean size), and by at most 0.03."], "outcome": "The top is a saddle that was converged on DFT's forces, with a negative curvature along its mode. DFT relaxations from its two sides gave the structures before and after it. Those could stop at 0.05 eV/Å, so either may be a shelf and no true minimum.", "top_above_the_reactants_eV": {"rev-vdW-DF2": 0.25, "r²SCAN+rVV10": 0.2, "optB88-vdW": 0.24, "RPBE": 0.3, "range": "0.10 eV, 40% of their mean size (0.05 eV without RPBE)"}, "reaction_energy_eV": {"rev-vdW-DF2": -0.24, "r²SCAN+rVV10": -0.34, "optB88-vdW": -0.24, "RPBE": -0.18, "range": "0.16 eV, 64% of their mean size (0.10 eV without RPBE)", "signs": "agree"}, "rates": {"about": "By transition-state theory, at kT/h over the highest in free energy of the top and the two sides, with no tunnelling, diffusion or count of equivalent paths. Where two fragments meet, a constant is per site, and is to be multiplied by both coverages. The adsorbate's atoms vibrate harmonically on a rigid slab, with imaginary modes and those under 50 cm⁻¹ raised to that, which understates the entropy of what is loosely bound.", "°C": [200, 300, 400], "forward": {"rev-vdW-DF2_zero_point_change_to_the_top_eV": -0.06, "rev-vdW-DF2_prefactor_over_the_top_at_300_°C_per_s": "7.5e+12", "log10_rate_constant_per_s": {"rev-vdW-DF2": [10.8, 11.2, 11.5], "r²SCAN+rVV10": [11.3, 11.6, 11.9], "optB88-vdW": [10.9, 11.3, 11.6], "RPBE": [10.2, 10.7, 11.1], "range": [1.1, 0.9, 0.8], "range_without_RPBE": [0.5, 0.4, 0.4]}}, "backward": {"rev-vdW-DF2_zero_point_change_to_the_top_eV": -0.04, "rev-vdW-DF2_prefactor_over_the_top_at_300_°C_per_s": "6.2e+12", "log10_rate_constant_per_s": {"rev-vdW-DF2": [8.0, 8.8, 9.5], "r²SCAN+rVV10": [7.4, 8.4, 9.1], "optB88-vdW": [8.0, 8.9, 9.5], "RPBE": [8.0, 8.9, 9.5], "range": [0.6, 0.5, 0.4], "range_without_RPBE": [0.6, 0.5, 0.4]}}}, "in_rev-vdW-DF2": {"apart": {"SiHBr2*": "Si to 2 Nb and 1 Si; H to 1 Nb", "SiBr2*": "Si to 1 Nb and 1 Si; Br to 1 Nb", "H*": "H to 1 Nb and 1 Si"}, "along_the_path": {"before": {"eV_against_the_top_on_the_structures_mesh": -0.13, "parting_Si2–H3_Å": 1.5, "bonded": "Si to 2 Nb and 1 Si; Br to 1 Nb and 1 Si"}, "top": {"eV_against_the_top_on_the_structures_mesh": 0.0, "parting_Si2–H3_Å": 1.93, "bonded": "Si to 1 Nb and 1 Si; H to 1 Si; Br to 1 Nb"}, "after": {"eV_against_the_top_on_the_structures_mesh": -0.31, "parting_Si2–H3_Å": 3.47, "bonded": "Si to 1 Nb and 1 Si; H to 1 Si; Br to 1 Nb"}}, "at_the_top": {"bonds_to_the_slab_Å": {"Si2–Nb(s)": [2.5], "Si2–Si(s)": [2.59], "H3–Si(s)": [1.61], "Br4–Nb(s)": [2.98]}, "own_bonds_Å": {"Br1–Si2": 2.25, "Si2–Br4": 2.38}, "bader_charge_e": -0.76, "bader_charges_e": {"Br1": -0.62, "Si2": 1.05, "H3": -0.61, "Br4": -0.57}, "work_function_eV": {"clean": 4.98, "with_it": 4.9}, "d_band_centre_of_the_bonded_atoms_when_clean_eV": 0.62, "largest_move_of_a_slab_atom_Å": 0.17, "wavenumbers_cm-1": "165i 33 40 49 81 89 140 299 380 436 583 1579", "structure_Å": "Br1 0.00 0.00 3.03; Si2 0.57 -1.22 1.23; H3 -1.17 -2.06 1.20; Br4 1.60 -3.14 2.17; Nb(s) 1.01 -0.78 -1.20; Si(s) -1.37 -1.85 -0.39; Nb(s) 2.35 -3.69 -0.66"}}, "run_times": ["a search for a fragment's poses with the learned potential PET-MAD (91 atoms): 549 s on 16 vCPUs (Intel Xeon).", "a search for a step's saddles with the learned potential PET-MAD (91 atoms): 930 s on 16 vCPUs (Intel Xeon).", "rev-vdW-DF2 search for a saddle and its ends in our DFT code, with the learned potential PET-MAD choosing the steps (91 atoms): 1,537 s on 16 vCPUs (Intel Xeon).", "rev-vdW-DF2 relaxation of a slab in our DFT code (87 atoms): 33 s on 16 vCPUs (AMD EPYC).", "rev-vdW-DF2 single point on a slab in our DFT code, with a search for lower electronic states, 3 runs (87 to 91 atoms): 16 to 374 s each on 16 vCPUs (AMD EPYC, Intel Xeon).", "r²SCAN+rVV10 single point on a slab in our DFT code, with a search for lower electronic states, 2 runs (87 to 91 atoms): 89 to 107 s each on 16 vCPUs (AMD EPYC).", "optB88-vdW single point on a slab in our DFT code, with a search for lower electronic states, 2 runs (87 to 91 atoms): 48 to 192 s each on 16 vCPUs (AMD EPYC, Intel Xeon).", "RPBE single point on a slab in our DFT code, with a search for lower electronic states, 2 runs (87 to 91 atoms): 24 to 148 s each on 16 vCPUs (AMD EPYC, Intel Xeon).", "searches for saddles and their ends with a learned potential, and not DFT (91 atoms): 20 s on one shared H100.", "rev-vdW-DF2 force constants of an adsorbate by finite differences in our DFT code (91 atoms): 244 s on 16 vCPUs (AMD EPYC)."]}